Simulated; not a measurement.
{"formula": "Zr2CoP", "space_group": "Amm2", "property": "Bader charges", "method": {"name": "r²SCAN, with Bader's analysis of the density", "program": "our DFT code", "known_error": "In our tests on over 100 crystals, our DFT code's and VASP's mean charges of an element differed by 0.01 e in the median, and by about 0.3 e at most, in perchlorates, where our DFT code's match a calculation with all the electrons."}, "notes": ["A Bader charge is not an oxidation state: in a salt it's usually smaller, and in an alloy it also counts how the atoms share the space.", "Our own script averages the atoms' charges, and gives any maximum of the density on a bond between two like atoms of a non-metal or metalloid to those atoms.", "Electrons between the atoms, as in an electride, count as an atom's unless the density has a maximum there.", "The remaining notes are on the crystal's structure and ground state.", "r²SCAN puts the magnetic metals Cr, Fe and Co too low in energy beside many of their compounds, so one that has been made can seem unstable, most of all where that element is among its competing phases.", "A non-collinear magnetic order, of which none was calculated, may be lower.", "r²SCAN can give a metal moments that are too large, or that the real one lacks, and can choose the wrong order."], "caution": "The crystal's structure or ground state is in some doubt; see the notes after the results.", "values": {"mean_charges_e": {"Zr": 1.45, "Co": -1.16, "P": -1.73}, "mean_basin_volumes_Å3": {"Zr": 14.7, "Co": 17.4, "P": 20.5}}, "structure": {"cell": {"a": 3.704, "b": 3.681, "c": 9.858}, "sites": [["Zr", "2a", 0, 0, 0], ["Zr", "2b", 0.5, 0, 0.2866], ["Co", "2a", 0, 0, 0.7252], ["P", "2b", 0.5, 0, 0.5727]], "relaxed_in": "r²SCAN", "starting_structure": "a calculated one from the Alexandria database"}, "ground_state": {"method": "r²SCAN", "program": "our DFT code", "energy_above_hull_meV_per_atom": 22, "magnetic_order": "antiferromagnetic"}, "notes_on_the_results": {"notes": ["The remaining notes are on the crystal's structure and ground state.", "Another structure of this formula, one from the Materials Project in space group P2_1/m, lies 11 meV per atom below the crystal.", "Against the structure on which the magnetic orders were first compared, the lowest one's relaxation strains the crystal by up to 1.2% and shifts atoms by up to 0.05 Å."]}, "run_times": {"this_property": ["Our DFT code, r²SCAN single point with Bader charges (8 atoms, 1,600 k-points, spin-polarised): 2.1 min on 16 vCPUs (Intel Xeon)."]}}